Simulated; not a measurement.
{"material": "amorphous Si₄₃N₃₁H₂₆ at 1.986 g/cm³", "nominal_atomic_percent": {"H": 26.0, "N": 31.0, "Si": 43.0}, "how_its_cells_were_made": "Learned potentials (NEPs) cooled 6 melts of about 123 atoms (starting temperature 3300 to 3700 K) at 7.1 to 33 K/ps, at the stated density. Of several coolings of each, the amorphous one of lowest energy was annealed by the learned potential PET-MAD. The amorphous ones were 4 from NEP89 and 2 from the NEP fitted to PBEsol. VASP, in r²SCAN+rVV10 without spin, then relaxed each glass's atoms at 0 K. Springs hindered gas molecules from forming while it was hot. The density is an input. So fast a quench leaves far more dangling bonds than a real film has, and the composition may really crystallise or unmix.", "cell": "Number 6 of 6. One cell's values scatter about the glass's.", "atoms_in_the_cell": {"H": 32, "N": 38, "Si": 53}, "structure": {"method": "A learned potential's quench, last relaxed in r²SCAN+rVV10 by our DFT code.", "cubic_cell_side_angstrom": 11.974, "positions_angstrom": {"H": [[2.54, 11.25, 0.84], [0.42, 11.37, 9.06], [4.75, 6.55, 7.08], [1.28, 8.58, 4.72], [0.91, 0.85, 11.8], [2.21, 2.49, 10.99], [10.61, 0.32, 11.2], [2.87, 7.06, 0.56], [3.09, 11.72, 7.98], [11.27, 4.09, 2.87], [9.27, 10.23, 2.47], [0.36, 5.29, 5.82], [7.63, 10.08, 4.18], [11.14, 9.04, 10.5], [1.09, 10.25, 11.1], [2.96, 8.31, 2.55], [6.92, 0.96, 7.3], [5.53, 8.07, 1.21], [0.81, 7.56, 1.63], [9.29, 8.79, 0.45], [7.39, 10.34, 0.58], [3.56, 11.25, 2.91], [4.7, 8.35, 4.75], [6.06, 11.35, 3.12], [10.33, 4.82, 0.52], [1.29, 1.34, 8.08], [4.89, 0.24, 9.06], [2.24, 6.45, 3.96], [6.44, 7.21, 5.74], [4.47, 5.53, 4.08], [3.3, 2.19, 1.83], [5.22, 0.21, 1.03]], "N": [[1.27, 10.17, 6.85], [7.56, 5.65, 10.12], [8.17, 6.09, 7.34], [11.41, 0.25, 6.69], [7.11, 8.19, 11.08], [5.88, 4.28, 6.69], [8.55, 8.68, 6.26], [8.75, 11.4, 6.18], [10.95, 2.34, 0.89], [6.62, 8.05, 8.32], [3.92, 4.65, 1.25], [8.18, 3.52, 8.18], [0.66, 1.84, 3.2], [6.2, 9.97, 6.35], [10.19, 5.14, 9.03], [1.07, 4.63, 8.31], [2.41, 3.85, 3.66], [5.01, 6.3, 11.24], [10.97, 9.81, 5.4], [3.01, 1.28, 4.6], [4.05, 9.22, 7.44], [2.92, 5.03, 6.12], [8.88, 10.29, 10.33], [10.71, 7.09, 6.79], [1.18, 11.17, 4.11], [11.85, 3.7, 10.64], [9.23, 7.74, 9.19], [9.07, 3.22, 10.81], [11.42, 11.7, 1.69], [10.47, 0.11, 3.96], [2.58, 7.01, 8.82], [3.85, 4.53, 8.62], [11.04, 2.73, 8.0], [1.02, 2.82, 5.97], [3.56, 10.67, 5.44], [10.67, 9.72, 8.02], [1.28, 3.73, 1.15], [2.33, 5.07, 10.88]], "Si": [[0.71, 9.86, 5.18], [9.41, 2.6, 7.3], [8.28, 1.29, 1.64], [2.89, 10.61, 7.03], [2.31, 10.08, 11.93], [2.78, 3.57, 1.98], [10.03, 9.24, 9.54], [8.07, 11.8, 9.83], [10.24, 8.77, 6.59], [5.53, 7.91, 11.7], [0.06, 0.22, 3.24], [8.11, 2.29, 3.79], [5.57, 3.82, 1.12], [7.6, 7.35, 9.65], [5.87, 9.58, 8.03], [4.03, 2.7, 8.92], [6.14, 0.54, 2.18], [4.23, 9.6, 10.68], [3.04, 5.28, 4.42], [11.97, 3.04, 2.1], [8.67, 4.37, 9.58], [10.8, 6.08, 5.27], [5.9, 2.64, 3.17], [9.73, 6.47, 8.08], [7.4, 7.51, 6.81], [2.11, 8.2, 1.34], [11.55, 4.06, 8.98], [0.22, 1.76, 7.15], [2.45, 5.37, 9.15], [5.75, 11.17, 9.68], [9.77, 11.63, 2.4], [1.41, 3.67, 11.4], [4.48, 2.21, 4.96], [7.94, 1.91, 11.26], [11.92, 10.88, 7.74], [7.78, 10.1, 5.65], [3.59, 5.6, 11.87], [3.47, 8.31, 8.85], [10.49, 3.56, 11.72], [2.87, 11.61, 4.17], [5.36, 2.54, 6.96], [8.18, 9.43, 11.68], [8.36, 0.52, 7.51], [6.3, 5.01, 11.15], [1.38, 4.4, 6.62], [1.74, 2.44, 4.43], [4.41, 5.11, 7.11], [10.34, 11.49, 5.52], [5.68, 2.8, 10.83], [11.49, 0.76, 0.33], [9.2, 3.84, 5.26], [7.59, 4.5, 6.85], [4.7, 9.46, 5.72]]}}, "density": {"method": "It's an input.", "g_per_cm3": 1.99}, "pressure": {"method": "The static pressure at that density, in r²SCAN+rVV10 by our DFT code.", "known_error": "It was within 1.5 GPa of VASP's in 19 films. It depends on the quench, and isn't a prediction of a deposited film's stress.", "gpa": -0.9}, "thermal_conductivity": {"method": "Calculated by the harmonic theory of Allen and Feldman, in r²SCAN+rVV10 without spin, by our plane-wave PAW DFT code. That relaxed the cell's atoms again at its volume, to 0.003 eV/Å, and found its force constants by perturbation theory, at 500 eV and the k-point (¼, ¼, ¼). They were interpolated to 4×4×4 wavevectors. The long-ranged forces of the Born charges are left out in this cell, where the filled and empty levels at that k-point, which may be a defect's, lie within 0.5 eV, and the levels there are smeared by 0.05 eV. A mode's diffusivity sums its couplings to the others by the heat flux, and we gave that sum's delta function a Gaussian's standard deviation of 1.5 meV, which is four spacings of the lower half of the modes. The modes have Bose–Einstein statistics, and the structure is frozen at every temperature. Anharmonicity, the long free paths of sound waves, any electrons' heat and a film's interfaces are left out.", "known_error": "It failed its check, and can read far too low. For 17 films of silicon nitride, silicon and carbon at room temperature, it gave a median 0.7 of the measured value, and 0.4 to 1.0 for eight in ten. It told them apart no better than one constant does. Hydrogenated silicon came out at a third of the measured value, and a bulk diamond-like carbon at under a tenth. Three carbon films read 0.8 to 1.5 at room temperature, and 0.4 to 0.9 at 100 K.", "at_300_k_w_per_m_k": 0.6, "along_x_y_and_z_at_300_k_w_per_m_k": [0.676, 0.545, 0.581], "by_temperature_w_per_m_k": {"100 K": 0.292, "150 K": 0.413, "200 K": 0.496, "250 K": 0.556, "300 K": 0.6, "400 K": 0.659, "500 K": 0.694, "600 K": 0.716}}, "run_times": ["r²SCAN+rVV10 relaxation, perturbation theory and Allen–Feldman sums in our DFT code (123 atoms): 1,727 s on 16 vCPUs (AMD EPYC)."]}